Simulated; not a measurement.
{"formula": "Ta6VMn5", "space_group": "Cmmm", "property": "orbital make-up of the electronic states", "method": {"name": "r²SCAN, with Löwdin's projections of the states", "program": "our DFT code", "known_error": "In our tests on 61 crystals, our DFT code and VASP agreed within 0.05 eV on a centre and 1 point on a share nine times in ten, but another choice of orbitals often changes a share by 10 to 60% of itself, and typically moves a centre by 0.1 eV, or by 0.3 for an early metal's d and 0.7 for a metal's p."}, "notes": ["Our DFT code projects the states on free atoms' orbitals, made orthogonal by Löwdin's method, and our own script averages over energy, so counts and shares are approximate.", "A shell's centre is the mean energy of the middle 80% of its filled states, over all its element's atoms, and its marks are the means around their 10% and 90% points. Its count includes its share of the bonds, so a formally empty shell has one too.", "Energies are from the Fermi level, and states are counted down to −12 eV, or −17 for Ta 5d and V 3d. A shell may have gaps between its marks, so its centre is a mean and needn't be a level. Weight in a distant band can pull a mark far out, and the centre too.", "Densities of states are of both spins, and are converged to about 5%, except beside narrow peaks and in dips. Those at the Fermi level are averaged over about 0.1 eV, so beside a steep edge they take in its tail.", "The rest of the states lies in shells that aren't named, such as most elements' outer s, or in no orbital, as between the atoms. Most metals' empty p shells aren't projected on, so their neighbours' counts and shares take in part of that weight.", "These states are calculated without spin–orbit coupling, which would split Ta 5d.", "The remaining notes are on the crystal's structure and ground state.", "r²SCAN can give a metal moments that are too large, or that the real one lacks, and can choose the wrong order."], "values": {"filled_shells": {"Ta 5d": {"electrons_per_atom": 4.0, "centre_eV": -2.6, "lower_mark_eV": -4.4, "upper_mark_eV": -1.0}, "V 3d": {"electrons_per_atom": 4.0, "centre_eV": -1.57, "lower_mark_eV": -3.7, "upper_mark_eV": -0.3}, "Mn 3d": {"electrons_per_atom": 6.0, "centre_eV": -1.82, "lower_mark_eV": -3.6, "upper_mark_eV": -0.7}}, "states_at_the_fermi_level_per_eV_per_atom": 0.39, "mean_states_per_eV_per_atom_in_ranges_from_the_fermi_level": {"−1.5 to 0 eV": 1.24, "−0.3 to 0 eV": 0.48, "0 to 0.3 eV": 0.43, "0 to 1.5 eV": 0.82}, "shares_at_the_fermi_level_percent": {"Mn 3d": 35, "Ta 5d": 27, "V 3d": 19, "the rest": 19}, "states_at_the_fermi_level_per_eV_per_atom_of_its_element": {"Ta 5d": 0.21, "V 3d": 0.88, "Mn 3d": 0.33}}, "structure": {"cell": {"a": 4.329, "b": 12.991, "c": 6.139}, "sites": [["Ta", "4k", 0, 0, 0.2534], ["Ta", "8n", 0, 0.3316, 0.252], ["V", "2b", 0.5, 0, 0], ["Mn", "2c", 0.5, 0, 0.5], ["Mn", "4i", 0, 0.1663, 0], ["Mn", "4j", 0, 0.1675, 0.5]], "relaxed_in": "r²SCAN", "starting_structure": "a calculated one from the Alexandria database"}, "ground_state": {"method": "r²SCAN", "program": "our DFT code", "energy_above_hull_meV_per_atom": 42, "magnetic_order": "ferromagnetic"}, "notes_on_the_results": {"notes": ["Within 1.5 eV of the Fermi level the density of states, per eV and atom and averaged over about 0.1 eV, is highest (2.10) at −1.20 eV. It stays above half of that from −2.53 to −0.73 eV, which reaches beyond those 1.5 eV. Within 1.5 eV of the Fermi level it is lowest (0.28) at +0.70 eV."]}, "run_times": {"this_property": ["Our DFT code, r²SCAN single point with density of states (12 atoms, 486 k-points, 2,816-point k-mesh for the density of states, spin-polarised): 2.0 min on 16 vCPUs (AMD EPYC)."]}}